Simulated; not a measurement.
{"reaction": "Sn(CF3)Cl3 → SnCl3 + CF3", "what": "Loss of CF3 from trichloro(trifluoromethyl)tin as a radical, in the gas", "ligands": {"CF3": "trifluoromethyl"}, "about": "Each species is calculated as one uncharged molecule in vacuum, in its lowest form found, whatever its form in a real solid, liquid or vapour. Molecules are chosen to fill series, and some have never been made.", "series": ["Loss of CF3 from M(CF3)Cl3 as a radical, in the gas", "Loss of X from SnCl3X as a radical, in the gas", "Loss of CF3 from Sn(CF3)Z3 as a radical, in the gas"], "method": {"program": "The DFT code, in Gaussian basis sets, with all electrons and scalar relativity (X2C).", "structures": "Shapes, conformers and spins were searched with the learned potential OrbMol-v2. The lowest few of each spin were then relaxed in PBE0-D3(BJ), which also gave the harmonic vibrations. That used x2c-TZVPPall on C and H, and the energies' basis on other atoms.", "energies": "Single points on those structures, each with a search for lower electronic states, in x2c-TZVPPall (quadruple zeta from K on) with added diffuse functions, and with no counterpoise correction. Open shells are unrestricted, and so is a singlet where that lowers it. Each species has the spin that is lowest in ωB97M-V, which is the main method. ωB97M(2) is a double hybrid.", "CCSD(T)": "On restricted Hartree–Fock orbitals, in x2c-TZVPPall, plus MP2's change on going to x2c-QZVPPall with added diffuse functions. Hf to Hg instead have cc-pwCVTZ-PP and cc-pwCVQZ-PP, with core potentials. The valence is correlated, with any shells just under it, and the rest is frozen. It isn't extrapolated to a complete basis.", "thermal_terms": "An ideal gas at 1 bar, of rigid rotors with PBE0-D3(BJ)'s unscaled harmonic vibrations. The entropy of modes under about 100 cm⁻¹ is damped by Grimme's formula. Only one conformer counts, so entropies and free energies of floppy molecules are rough. All the methods share these terms, and the spin–orbit shift.", "charges_and_bond_orders": "Intrinsic charges and spin populations come from the DFT code's own form of intrinsic atomic orbitals, and bond orders are Wiberg–Mayer indices in similar orbitals.", "spin_orbit_coupling": "Its shift is that of self-consistent two-component PBE0, in a triple-zeta basis with spin–orbit core potentials on heavy atoms. A light degenerate radical has its first-order lowering instead, and a free F, Cl or Br atom has its hydride's shift plus that lowering (an atom's from the DFT code's built-in PBE atom)."}, "check_against_measurements": "On 36 measured main-group bond enthalpies (nearly all to H, halogens or alkyls, and none of them to Ga or In), ωB97M-V is off by a mean of 10 kJ/mol (3.1%), and passes the marks that were set beforehand. Its changes between like molecules are 18% off, and 40 of the 40 clear ones have the right sign. The other methods' mean errors are PBE0-D3(BJ) 4.7% on 39, r²SCAN-D4 5.4% on 39, ωB97M(2) 3.3%, CCSD(T) 3.3% on 38. Cases that the two ωB97M functionals were probably fitted to don't count for those.", "check_of_the_search": "Of 139 random reactions that were searched again, with 2.5 times the effort and other random starts, 0 of 263 species and 2 of 32 saddles came out over 4 kJ/mol lower. The largest fall in a barrier was 41 kJ/mol (13%). The reaction enthalpies moved by a mean of 0.1 kJ/mol (0.04%). That leaves out 1 whose repeat hadn't ended.", "products_less_reactants": {"enthalpy_at_298_K_kJ_per_mol": {"ωB97M-V": 240.5, "PBE0-D3(BJ)": 219.3, "r²SCAN-D4": 210.6, "ωB97M(2)": 242.6, "CCSD(T)": 240.5}, "agreement": "The 5 values agree on its sign. They span 32 kJ/mol, or 13% of ωB97M-V's.", "its_parts_kJ_per_mol": {"ωB97M-V electronic energy": 245.8, "spin–orbit shift": 0.0, "PBE0-D3(BJ) zero-point energy": -4.9, "heating to 298 K": -0.4}, "PBE0-D3(BJ)_entropy_at_298_K_J_per_mol_K": 181, "ωB97M-V_Gibbs_energy_at_1_bar_kJ_per_mol": {"298 K": 187, "500 K": 148, "700 K": 110}, "D3(BJ)_dispersion's_part_of_PBE0's_value_kJ_per_mol": 8.2}, "the_broken_bond_in_PBE0-D3(BJ)": {"ligand": "CF3", "distances_Å": {"Sn–C": 2.21}, "bond_order": 0.72, "relaxed_force_constant_N_per_m": 185, "ligand's_intrinsic_charge_e": -0.21, "ligand's_Bader_charge_e": -0.35, "electronic_energy_to_part_the_unrelaxed_fragments_kJ_per_mol": 237, "their_relaxation_afterwards_kJ_per_mol": {"the rest": -3, "the ligand": -10}}, "ceilings_on_the_rate": {"method": "A rough ceiling, as no path was searched: the equilibrium constant, times the rate at which the two products would rejoin if every collision of hard spheres 5 Å across did so, and at most kT/h. A barrier to rejoining, a change of spin or the need to line up makes the real rate lower, perhaps by powers of ten. It's the forward rate alone, in the high-pressure limit, so a small molecule at a reactor's pressure can be far slower, and a surface far faster. The rates aren't checked against measurements, and an error of 10 kJ/mol changes one 8-fold at 300 °C. The methods share their entropies, whose error can be tenfold too, and isn't in the spread.", "200 °C": {"log10_of_the_rate_per_s": {"ωB97M-V": -7.2, "PBE0-D3(BJ)": -4.9, "r²SCAN-D4": -3.9, "ωB97M(2)": -7.4, "CCSD(T)": -7.2}, "spread_across_methods_in_powers_of_ten": 3.5, "in_ωB97M-V": {"set_by": "the products' parting", "ΔH_kJ_per_mol": 238, "log10_of_the_prefactor_of_exp(−ΔH/RT)_per_s": 19.1}}, "300 °C": {"log10_of_the_rate_per_s": {"ωB97M-V": -2.6, "PBE0-D3(BJ)": -0.6, "r²SCAN-D4": 0.2, "ωB97M(2)": -2.8, "CCSD(T)": -2.6}, "spread_across_methods_in_powers_of_ten": 2.9, "in_ωB97M-V": {"set_by": "the products' parting", "ΔH_kJ_per_mol": 236, "log10_of_the_prefactor_of_exp(−ΔH/RT)_per_s": 19.0}}, "400 °C": {"log10_of_the_rate_per_s": {"ωB97M-V": 0.7, "PBE0-D3(BJ)": 2.3, "r²SCAN-D4": 3.0, "ωB97M(2)": 0.5, "CCSD(T)": 0.7}, "spread_across_methods_in_powers_of_ten": 2.5, "in_ωB97M-V": {"set_by": "the products' parting", "ΔH_kJ_per_mol": 235, "log10_of_the_prefactor_of_exp(−ΔH/RT)_per_s": 18.9}}}, "species": [{"species": "Sn(CF3)Cl3", "name": "trichloro(trifluoromethyl)tin", "formula": "CCl3F3Sn", "spin": "singlet", "starts_relaxed": {"by the learned potential": 16, "by DFT, until clearly higher": 4}, "in_PBE0-D3(BJ)": {"bonds_to_the_centre": [{"ligand": "CF3", "count": 1, "distances_Å": {"Sn–C": 2.21}, "bond_order": 0.72, "relaxed_force_constant_N_per_m": 185, "ligand's_intrinsic_charge_e": -0.21}, {"ligand": "Cl", "count": 3, "distances_Å": {"Sn–Cl": 2.296}, "bond_order": 0.86, "relaxed_force_constant_N_per_m": 246, "ligand's_intrinsic_charge_e": -0.34}], "angles_degrees": {"C–Sn–Cl": [110], "Cl–Sn–Cl": [109]}, "centre's_charge_e": {"intrinsic": 1.22, "Bader": 1.95}, "dipole_moment_D": 0.21, "highest_filled_level_eV": -9.44, "orbital_gap_eV": 6.64, "zero_point_energy_kJ_per_mol": 45.4, "entropy_at_298_K_J_per_mol_K": 432, "strongest_harmonic_infrared_bands_[cm⁻¹,km/mol]": [[111, 19], [377, 33], [399, 130], [1136, 401], [1171, 376]], "atoms_Å": "Sn 0.000 0.000 0.000; F -2.339 -0.172 1.803; C -1.365 0.712 1.586; F -0.706 0.892 2.731; F -1.925 1.871 1.243; Cl 1.665 1.543 -0.342; Cl 0.941 -1.998 0.626; Cl -1.168 -0.296 -1.954"}}, {"species": "SnCl3", "name": "tin trichloride", "formula": "Cl3Sn", "spin": "doublet", "⟨S²⟩_in_ωB97M-V": 0.755, "starts_relaxed": {"by the learned potential": 16, "by DFT, until clearly higher": 3}, "in_PBE0-D3(BJ)": {"bonds_to_the_centre": [{"ligand": "Cl", "count": 3, "distances_Å": {"Sn–Cl": 2.331}, "bond_order": 0.89, "relaxed_force_constant_N_per_m": 207, "ligand's_intrinsic_charge_e": -0.33}], "angles_degrees": {"Cl–Sn–Cl": [108]}, "centre's_charge_e": {"intrinsic": 1.0, "Bader": 1.58}, "centre's_intrinsic_spin_population": 0.59, "dipole_moment_D": 1.97, "highest_filled_level_eV": -7.72, "orbital_gap_eV": 2.65, "zero_point_energy_kJ_per_mol": 8.3, "entropy_at_298_K_J_per_mol_K": 348, "strongest_harmonic_infrared_bands_[cm⁻¹,km/mol]": [[118, 6], [345, 10], [366, 146]], "atoms_Å": "Sn 0.000 0.000 0.000; Cl -1.473 1.237 1.317; Cl 0.089 1.012 -2.099; Cl 2.119 0.175 0.958"}}, {"species": "CF3", "name": "trifluoromethyl radical", "formula": "CF3", "smiles": "F[C](F)F", "spin": "doublet", "⟨S²⟩_in_ωB97M-V": 0.752}], "run_times": ["search over shapes, conformers and spins, with the learned potential OrbMol-v2, 3 runs (4 to 8 atoms): 13 to 32 s each on 4 vCPUs (AMD EPYC).", "PBE0-D3(BJ) relaxations and vibrations, in the DFT code, 3 runs (4 to 8 atoms): 25 to 1,333 s each on 4 vCPUs (AMD EPYC).", "single points in four functionals, with PBE0's charges and bond orders, in the DFT code, 3 runs (4 to 8 atoms): 10 to 130 s each on 4 vCPUs (AMD EPYC).", "PBE0 single points without and with spin–orbit coupling, in the DFT code, 3 runs (4 to 8 atoms): 5 to 43 s each on 4 vCPUs (AMD EPYC).", "CCSD(T) in a triple-zeta basis, and MP2 in a quadruple-zeta one, in the DFT code (8 atoms): 121 s on 16 vCPUs (AMD EPYC).", "CCSD(T) in a triple-zeta basis, and MP2 in a quadruple-zeta one, in the DFT code (4 atoms): 57 s on 8 vCPUs (AMD EPYC).", "CCSD(T) in a triple-zeta basis, and MP2 in a quadruple-zeta one, in the DFT code (4 atoms): 17 s on 4 vCPUs (AMD EPYC).", "PBE0-D3(BJ) single points of the two unrelaxed fragments, in the DFT code (4 atoms): 8 s on 4 vCPUs (AMD EPYC)."]}